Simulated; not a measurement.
{"film": "amorphous Si₂N₂O", "gas": "CH₃OH", "bond": "Si–N", "reaction": "Si–N + CH₃OH → Si–OCH₃ + H–N", "method": "Plane-wave PAW DFT in VASP 6.6.1, at Γ, in fixed periodic cells with one molecule and no spin. The learned potential PET-MAD, with D3(BJ), proposed paths from each bond's roomiest sides, chose the bonds that DFT repeats, and chose the optimiser's steps. r²SCAN+rVV10 converged every minimum and saddle on its own forces at 400 eV, and relaxed down both sides of each saddle. Vibrations, and the energies that an outcome or a doubt quotes, are also at those settings. The other energies are single points at those structures, at 600 eV and with harder PAW datasets for most non-metals, in r²SCAN+rVV10, r²SCAN, rev-vdW-DF2 and PBE0-D3(BJ), of which the last three may prefer other structures. The top and the products were also tried as a triplet and with opposed spins, in r²SCAN+rVV10.", "cells": "The film is modelled by 6 periodic cells, with no surface, which were chosen from 32 for a low energy, a wide gap and few dangling bonds. First the learned potential PET-MAD-S 1.6 quenched 1 from the melt at a median of about 60 K/ps, with springs to keep hot anions from pairing; learned NEP potentials quenched 5 from the melt at a median of about 4 K/ps and a chosen density, with springs against gas molecules, and the learned PET-MAD-S 1.6 annealed those. r²SCAN, in an earlier build of our DFT code, then aged each by keeping whichever of over 100 local disturbances lowered it, and r²SCAN+rVV10 relaxed it to zero stress. This record uses 3 of them, with their atoms relaxed again in VASP.", "atoms_in_a_cell": {"N": 44, "O": 22, "Si": 44}, "check_against_measurements": "These reactions missed our check against the literature, which is thin, and covers only H₂O and H₂ at Si–O, Ge–O, Si–Si and Si–N. With zero-point energies, r²SCAN+rVV10's lowest energies of reaction were 0.5 to 1.6 eV under four measured enthalpies, in silica, a sodium silicate and amorphous silicon, with one sign right. That mean error of 1.1 eV, or 530% of their size, misses both our first mark of 35% and the looser 0.3 eV that replaced it. Looking afterwards, we found each measured value between our lowest and typical ones, so these quickly made cells' most strained bonds are probably weaker than those that such measurements see. Only two of three measured orders were right, as H₂ came out harder to free from silicon than from its nitride. Two barriers met their mark of 25% on average, which says little: H₂'s release from silicon was 36% too high, and SiO₂'s typical barrier for H₂O matched a value that a model only extrapolates from the growth of cracks.", "known_errors": "In 14 such reactions of small molecules, all four functionals put the top too low against CCSD(T), by 0.16 to 0.23 eV on average (12 to 18%). So their agreement doesn't bound the error, and a rate may be 10³ to 10⁴ times too high at 25 °C, though tunnelling would raise the true one. Their energies of reaction were 0.03 to 0.05 eV off (4 to 8%). At 26 bonds in films, none of them a sulphide or selenide, our second DFT code agreed in r²SCAN+rVV10 to about 0.01 eV (1 to 2%). So did a 2×2×2 mesh, but for In₂O₃ and silicon's Si–Si, where it was 0.05 to 0.08 eV higher (3 to 13%). The search can miss the molecule's lowest pose near a bond, which leaves a barrier too low. The rest is by the learned potential. In a cell twice as wide, tops moved by 0.05 eV on average (3%) and products by 0.08 eV (13%), mostly down. The choice of random bonds leaves a typical value unsure by about 0.2 eV (11% of a top, and 27% of an energy of reaction), and a lowest value depends on these cells' few most strained bonds. In eight cases of silicon's compounds with no metal, a search with twice the effort moved no lowest or median top or energy of reaction by over 0.07 eV (7% of their mean size).", "definitions": "The molecule H–Y splits across one of the film's bonds M–X, to give M–Y and X–H. Here M is Si, X is N, and Y is the molecule's O. Energies over the free gas include the strain of making room in a cell of fixed volume, which a surface would spare, and which can outweigh the bonds' own energies in a dense film or for a large molecule. The molecule reacts alone, inside the film. A second molecule, a surface, a charge or a radical can lower the barrier greatly. Other reactions, as where H goes to an atom that isn't bonded to M, weren't searched, and may be easier or end lower. These products too may lie lower once they have moved further apart. The top is the path's highest saddle, and the barrier counts from the lowest minimum found before it, which is usually the intact molecule near the bond or bound to M. Its way through the film to that minimum isn't included, and may be the slower step. The potential also proposed other forms of the molecule and of the products near the path's two ends, and the ways between those and the path weren't followed. The energy of reaction is that of the products' lowest form found. Where the film relaxed lower once the gas was taken away, energies count from that. Rates are for one bond, by harmonic transition-state theory, with no tunnelling or back reaction. Only the molecule, M, X and X's own H vibrate, none more softly than 60 cm⁻¹. A prefactor goes with the barrier as given, and so holds the zero-point term. The rate at 1 bar is the rate once there times the chance that a molecule is there, in equilibrium with an ideal gas, and free energies have each gas at 1 bar. The film needn't last at these temperatures.", "search": "The cells have 396 such bonds. The potential searched 24 at random, and 24 more whose tops or products were their cell's lowest in a quicker look at the rest. At the random ones it found a saddle at 17, products that didn't last at 5 and other bonds reacting too or instead at 2. Those counts aren't DFT's. At each bond with a barrier the potential then tried eight more poses of the intact molecule, and any in which the film had moved far or settled was passed over. DFT relaxed the lowest if it looked likely to add at least 0.08 eV and a tenth to the barrier, beyond any lasting change of the film at the path's start. ", "summary_eV": {"the lowest top over the free gas": {"r²SCAN+rVV10": 0.9, "r²SCAN": 1.42, "rev-vdW-DF2": 0.96, "PBE0-D3(BJ)": 0.89, "note": "M and X stay bonded."}, "the barrier at the bond with the lowest top": {"r²SCAN+rVV10": 1.05, "r²SCAN": 1.05, "rev-vdW-DF2": 0.99, "PBE0-D3(BJ)": 1.07, "note": "M and X stay bonded."}, "the lowest energy of reaction": {"r²SCAN+rVV10": -0.87, "r²SCAN": -0.36, "rev-vdW-DF2": -0.6, "PBE0-D3(BJ)": -0.93, "note": "M and X stay bonded."}, "a typical top over the free gas": {"r²SCAN+rVV10": 3.11, "r²SCAN": 3.63, "rev-vdW-DF2": 3.15, "PBE0-D3(BJ)": 3.0, "note": "It's over 3 bonds. M and X stay bonded at 3 of them."}, "a typical barrier": {"r²SCAN+rVV10": 2.16, "r²SCAN": 2.16, "rev-vdW-DF2": 2.02, "PBE0-D3(BJ)": 2.13, "note": "It's over 3 bonds. M and X stay bonded at 3 of them."}, "a typical energy of reaction": {"r²SCAN+rVV10": 2.11, "r²SCAN": 2.63, "rev-vdW-DF2": 2.17, "PBE0-D3(BJ)": 2.01, "note": "It's over 3 bonds. M and X stay bonded at 3 of them."}}, "methods_agree_on": {"the sign of the lowest energy of reaction": true, "the sign of a typical energy of reaction": true, "the order of the bonds' tops": false, "the order of their energies of reaction": true}, "bonds": [{"cell": 1, "atoms_M_and_X": [80, 40], "chosen_for": "being typical", "outcome": "The path has one saddle. The molecule rests on another atom than M, and the barrier includes its move from there, where it may split more easily. M and X stay bonded in the products.", "over_the_free_gas_and_the_bare_film_eV": {"before the top": {"r²SCAN+rVV10": -0.7, "r²SCAN": -0.18, "rev-vdW-DF2": -0.51, "PBE0-D3(BJ)": -0.65}, "top": {"r²SCAN+rVV10": 2.82, "r²SCAN": 3.34, "rev-vdW-DF2": 2.77, "PBE0-D3(BJ)": 2.82}, "products": {"r²SCAN+rVV10": 1.77, "r²SCAN": 2.29, "rev-vdW-DF2": 1.78, "PBE0-D3(BJ)": 1.76}}, "barrier_eV": {"r²SCAN+rVV10": 3.52, "r²SCAN": 3.52, "rev-vdW-DF2": 3.28, "PBE0-D3(BJ)": 3.47}, "r²SCAN+rVV10": {"zero-point_energies_to_add_eV": {"before the top": 0.14, "top": -0.01, "products": 0.11}, "top's_imaginary_wavenumber_with_the_rest_of_the_film_held_per_cm": 1466, "bare_film": {"M's_neighbours_Å": "O 1.65, N 1.74, N 1.75, N 1.75", "X's_neighbours_Å": "Si 1.75, Si 1.76, Si 1.85", "angles_at_X_from_M_degrees": [87, 134], "distances_Å": {"M–X": 1.75}, "Bader_charges": {"M": 3.13, "X": -2.26}, "gap_at_Γ_eV": {"r²SCAN+rVV10": 4.11, "PBE0-D3(BJ)": 5.91}}, "before the top": {"distances_Å": {"M–X": 1.76, "M–Y": 3.47, "Y–H": 0.98, "X–H": 3.77}, "Bader_charges": {"M": 3.14, "X": -2.27, "Y": -1.33, "H": 0.68}, "Y's_neighbours_Å": "H 0.98, C 1.46, Si 1.80", "other_bonds_changed": {"made": {"Si–O(Y)": 1}}, "gap_at_Γ_eV": {"r²SCAN+rVV10": 4.18, "PBE0-D3(BJ)": 5.97}}, "top": {"distances_Å": {"M–X": 1.88, "M–Y": 1.87, "Y–H": 1.29, "X–H": 1.37}, "Bader_charges": {"M": 3.14, "X": -2.13, "Y": -1.29, "H": 0.54}, "other_bonds_changed": {"made": {"N–Si": 1}}, "gap_at_Γ_eV": {"r²SCAN+rVV10": 4.13, "PBE0-D3(BJ)": 5.95}}, "products": {"distances_Å": {"M–X": 1.99, "M–Y": 1.71, "Y–H": 2.5, "X–H": 1.04}, "Bader_charges": {"M": 3.15, "X": -1.97, "Y": -1.37, "H": 0.47}, "Y's_neighbours_Å": "C 1.42, Si 1.71", "other_bonds_changed": {"made": {"N–Si": 1}}, "gap_at_Γ_eV": {"r²SCAN+rVV10": 3.99, "PBE0-D3(BJ)": 5.8}}, "atoms_about_M_at_the_top_Å": "Si(M) 0.00 0.00 0.00; O 0.06 0.99 -1.34; N -1.14 1.01 0.91; N -0.16 -1.40 1.16; O(Y) 0.56 -1.36 -1.15; N(X) 1.82 -0.01 0.45; H(H) 1.60 -0.77 -0.67; O -2.23 0.04 -1.26; Si 1.41 -1.35 1.71; Si -1.28 1.15 -2.24; C 0.15 -1.47 -2.51; Si -2.60 0.21 1.40; H 0.38 -0.57 -3.09; H -0.92 -1.65 -2.54; Si 3.14 1.23 0.23; O 1.60 -0.75 3.22; O 2.79 -1.01 -2.41; H 0.65 -2.31 -2.98; O 4.34 0.54 -0.69; N 3.30 -3.09 -0.57; N 1.01 -4.22 -1.47; N 4.27 1.26 1.60; Si 3.47 -2.45 -2.13", "rates": {"25 °C": {"log10_prefactor_per_s": 15.1, "log10_rate_once_there_per_s": -44.4, "log10_rate_at_1_bar_per_s": -44.8, "its_range_over_the_methods": [-53.3, -43.7], "free_energy_of_reaction_eV": 2.47}, "400 °C": {"log10_prefactor_per_s": 13.8, "log10_rate_once_there_per_s": -12.6, "log10_rate_at_1_bar_per_s": -18.2, "its_range_over_the_methods": [-22.1, -17.8], "free_energy_of_reaction_eV": 3.24}, "900 °C": {"log10_prefactor_per_s": 13.4, "log10_rate_once_there_per_s": -1.7, "log10_rate_at_1_bar_per_s": -9.0, "its_range_over_the_methods": [-11.2, -8.8], "free_energy_of_reaction_eV": 4.22}}}}, {"cell": 3, "atoms_M_and_X": [71, 28], "chosen_for": "being typical", "outcome": "The path has one saddle. The barrier counts from another minimum of the molecule's, which lies 0.81 eV under the path's start. The molecule rests on another atom than M, and the barrier includes its move from there, where it may split more easily. The products' lowest form is 0.38 eV under the path's own end. M and X stay bonded in the products.", "over_the_free_gas_and_the_bare_film_eV": {"before the top": {"r²SCAN+rVV10": 1.48, "r²SCAN": 1.99, "rev-vdW-DF2": 1.74, "PBE0-D3(BJ)": 1.29}, "top": {"r²SCAN+rVV10": 3.19, "r²SCAN": 3.72, "rev-vdW-DF2": 3.31, "PBE0-D3(BJ)": 3.07}, "products": {"r²SCAN+rVV10": 2.61, "r²SCAN": 3.15, "rev-vdW-DF2": 2.69, "PBE0-D3(BJ)": 2.5}}, "barrier_eV": {"r²SCAN+rVV10": 1.72, "r²SCAN": 1.73, "rev-vdW-DF2": 1.57, "PBE0-D3(BJ)": 1.78}, "r²SCAN+rVV10": {"zero-point_energies_to_add_eV": {"before the top": 0.17, "top": 0.05, "products": 0.17}, "top's_imaginary_wavenumber_with_the_rest_of_the_film_held_per_cm": 707, "bare_film": {"M's_neighbours_Å": "O 1.64, N 1.69, N 1.72, N 1.75", "X's_neighbours_Å": "Si 1.68, Si 1.69, Si 1.73", "angles_at_X_from_M_degrees": [90, 156], "distances_Å": {"M–X": 1.69}, "Bader_charges": {"M": 3.15, "X": -2.32}, "gap_at_Γ_eV": {"r²SCAN+rVV10": 3.21, "PBE0-D3(BJ)": 4.96}}, "before the top": {"distances_Å": {"M–X": 1.71, "M–Y": 3.08, "Y–H": 1.0, "X–H": 2.3}, "Bader_charges": {"M": 3.15, "X": -2.32, "Y": -1.34, "H": 0.66}, "Y's_neighbours_Å": "H 1.00, C 1.42, Si 1.92", "other_bonds_changed": {"made": {"Si–O(Y)": 1}}, "gap_at_Γ_eV": {"r²SCAN+rVV10": 3.31, "PBE0-D3(BJ)": 5.05}}, "top": {"distances_Å": {"M–X": 1.83, "M–Y": 1.92, "Y–H": 1.28, "X–H": 1.22}, "Bader_charges": {"M": 3.14, "X": -2.18, "Y": -1.28, "H": 0.53}, "gap_at_Γ_eV": {"r²SCAN+rVV10": 3.31, "PBE0-D3(BJ)": 5.05}}, "products": {"distances_Å": {"M–X": 1.84, "M–Y": 1.86, "Y–H": 3.31, "X–H": 1.02}, "Bader_charges": {"M": 3.15, "X": -2.06, "Y": -1.41, "H": 0.47}, "Y's_neighbours_Å": "C 1.40, Si 1.86, Si 1.95", "other_bonds_changed": {"made": {"Si–O(Y)": 1}}, "gap_at_Γ_eV": {"r²SCAN+rVV10": 3.27, "PBE0-D3(BJ)": 5.02}}, "atoms_about_M_at_the_top_Å": "Si(M) 0.00 0.00 0.00; O 0.01 -0.35 1.64; N -1.31 0.45 -1.07; N(X) 0.82 -0.63 -1.50; N 0.71 1.66 0.28; O(Y) -0.58 -1.83 -0.13; H(H) 0.19 -1.59 -1.11; Si -0.54 -0.06 -2.48; Si 1.40 -0.82 2.24; O 2.49 -0.79 0.96; C 0.10 -2.75 0.66; Si -0.48 2.62 1.09; Si -2.71 0.99 -0.38; N -2.05 1.81 1.05; H 1.19 -2.64 0.51; H -0.17 -2.67 1.70; O 2.86 1.23 -1.31; Si 2.11 -1.30 -2.40; H -0.18 -3.73 0.32; N -1.14 -1.41 -3.32; N -0.25 1.11 -3.62; O -2.81 -2.63 -1.07; N 2.91 -2.50 -1.42; N 2.62 -0.03 -3.44; N 1.35 -2.62 -3.29; O -2.08 -4.04 1.10", "rates": {"25 °C": {"log10_prefactor_per_s": 14.8, "log10_rate_once_there_per_s": -14.3, "log10_rate_at_1_bar_per_s": -52.0, "its_range_over_the_methods": [-60.8, -49.8], "free_energy_of_reaction_eV": 3.37}, "400 °C": {"log10_prefactor_per_s": 13.8, "log10_rate_once_there_per_s": 1.0, "log10_rate_at_1_bar_per_s": -21.7, "its_range_over_the_methods": [-25.6, -20.7], "free_energy_of_reaction_eV": 4.17}, "900 °C": {"log10_prefactor_per_s": 13.5, "log10_rate_once_there_per_s": 6.2, "log10_rate_at_1_bar_per_s": -11.2, "its_range_over_the_methods": [-13.5, -10.7], "free_energy_of_reaction_eV": 5.19}}}}, {"cell": 3, "atoms_M_and_X": [93, 29], "chosen_for": "a low top", "outcome": "The path has one saddle. The barrier counts from another minimum of the molecule's, which lies 0.44 eV under the path's start. The molecule rests on another atom than M, and the barrier includes its move from there, where it may split more easily. The products' lowest form is 0.77 eV under the path's own end. M and X stay bonded in the products.", "over_the_free_gas_and_the_bare_film_eV": {"before the top": {"r²SCAN+rVV10": -0.12, "r²SCAN": 0.39, "rev-vdW-DF2": 0.04, "PBE0-D3(BJ)": -0.17}, "top": {"r²SCAN+rVV10": 0.9, "r²SCAN": 1.41, "rev-vdW-DF2": 1.1, "PBE0-D3(BJ)": 0.82}, "products": {"r²SCAN+rVV10": -0.01, "r²SCAN": 0.5, "rev-vdW-DF2": 0.21, "PBE0-D3(BJ)": -0.07}}, "barrier_eV": {"r²SCAN+rVV10": 1.03, "r²SCAN": 1.01, "rev-vdW-DF2": 1.06, "PBE0-D3(BJ)": 0.99}, "r²SCAN+rVV10": {"zero-point_energies_to_add_eV": {"before the top": 0.14, "top": 0.01, "products": 0.12}, "top's_imaginary_wavenumber_with_the_rest_of_the_film_held_per_cm": 533, "bare_film": {"M's_neighbours_Å": "O 1.61, N 1.73, N 1.74, N 1.87", "X's_neighbours_Å": "Si 1.71, Si 1.73, Si 1.73", "angles_at_X_from_M_degrees": [93, 156], "distances_Å": {"M–X": 1.73}, "Bader_charges": {"M": 3.1, "X": -2.31}, "gap_at_Γ_eV": {"r²SCAN+rVV10": 3.21, "PBE0-D3(BJ)": 4.96}}, "before the top": {"distances_Å": {"M–X": 1.73, "M–Y": 4.91, "Y–H": 1.0, "X–H": 5.42}, "Bader_charges": {"M": 3.09, "X": -2.31, "Y": -1.32, "H": 0.65}, "Y's_neighbours_Å": "H 1.00, C 1.44, Si 1.87", "other_bonds_changed": {"made": {"Si–O(Y)": 1}}, "gap_at_Γ_eV": {"r²SCAN+rVV10": 3.31, "PBE0-D3(BJ)": 5.04}}, "top": {"distances_Å": {"M–X": 1.99, "M–Y": 1.78, "Y–H": 1.23, "X–H": 1.23}, "Bader_charges": {"M": 3.13, "X": -2.17, "Y": -1.35, "H": 0.55}, "gap_at_Γ_eV": {"r²SCAN+rVV10": 3.32, "PBE0-D3(BJ)": 5.07}}, "products": {"distances_Å": {"M–X": 2.06, "M–Y": 1.65, "Y–H": 3.43, "X–H": 1.03}, "Bader_charges": {"M": 3.14, "X": -2.03, "Y": -1.43, "H": 0.47}, "Y's_neighbours_Å": "C 1.39, Si 1.65", "gap_at_Γ_eV": {"r²SCAN+rVV10": 3.34, "PBE0-D3(BJ)": 5.08}}, "atoms_about_M_at_the_top_Å": "Si(M) 0.00 0.00 0.00; O 0.50 -1.02 -1.17; N 1.26 1.17 -0.45; O(Y) -1.44 0.75 -0.73; N -0.55 -1.46 1.07; H(H) -1.53 1.11 0.44; N(X) -0.92 0.94 1.49; Si -1.61 -0.56 2.03; Si 1.30 1.56 -2.17; Si -0.20 -2.06 -2.14; C -2.63 0.30 -1.38; H -2.60 -0.77 -1.50; N -0.26 1.50 -2.99; Si -1.63 2.30 2.24; H -3.49 0.59 -0.78; H -2.73 0.79 -2.35; N -3.29 -0.65 1.60; O 0.43 1.46 3.78; N -1.30 -0.71 3.87; N -2.29 3.38 1.07; N -2.83 1.49 3.23", "rates": {"25 °C": {"log10_prefactor_per_s": 14.8, "log10_rate_once_there_per_s": -2.6, "log10_rate_at_1_bar_per_s": -12.5, "its_range_over_the_methods": [-21.0, -11.1], "free_energy_of_reaction_eV": 0.69}, "400 °C": {"log10_prefactor_per_s": 13.8, "log10_rate_once_there_per_s": 6.1, "log10_rate_at_1_bar_per_s": -4.0, "its_range_over_the_methods": [-7.7, -3.4], "free_energy_of_reaction_eV": 1.45}, "900 °C": {"log10_prefactor_per_s": 13.6, "log10_rate_once_there_per_s": 9.1, "log10_rate_at_1_bar_per_s": -0.9, "its_range_over_the_methods": [-3.0, -0.5], "free_energy_of_reaction_eV": 2.43}}}, "doubts": ["Some of these results are doubtful; see the notes after them."], "notes_on_the_results": {"doubts": ["The path's own end is only 0.12 eV under its top, so the way on to the products' lowest form may pass higher."]}}, {"cell": 3, "atoms_M_and_X": [93, 44], "chosen_for": "low products", "outcome": "The path has one saddle. The barrier counts from another minimum of the molecule's, which lies 0.19 eV under the path's start. The molecule rests on another atom than M, and the barrier includes its move from there, where it may split more easily. The products' lowest form is 0.33 eV under the path's own end. M and X stay bonded in the products.", "over_the_free_gas_and_the_bare_film_eV": {"before the top": {"r²SCAN+rVV10": -0.12, "r²SCAN": 0.39, "rev-vdW-DF2": 0.04, "PBE0-D3(BJ)": -0.17}, "top": {"r²SCAN+rVV10": 1.57, "r²SCAN": 2.09, "rev-vdW-DF2": 1.68, "PBE0-D3(BJ)": 1.53}, "products": {"r²SCAN+rVV10": -0.87, "r²SCAN": -0.36, "rev-vdW-DF2": -0.6, "PBE0-D3(BJ)": -0.93}}, "barrier_eV": {"r²SCAN+rVV10": 1.69, "r²SCAN": 1.69, "rev-vdW-DF2": 1.64, "PBE0-D3(BJ)": 1.7}, "r²SCAN+rVV10": {"zero-point_energies_to_add_eV": {"before the top": 0.14, "top": -0.01, "products": 0.13}, "top's_imaginary_wavenumber_with_the_rest_of_the_film_held_per_cm": 1470, "bare_film": {"M's_neighbours_Å": "O 1.61, N 1.73, N 1.74, N 1.87", "X's_neighbours_Å": "Si 1.74, Si 1.77, Si 1.79", "angles_at_X_from_M_degrees": [115, 121], "distances_Å": {"M–X": 1.74}, "Bader_charges": {"M": 3.1, "X": -2.29}, "gap_at_Γ_eV": {"r²SCAN+rVV10": 3.21, "PBE0-D3(BJ)": 4.96}}, "before the top": {"distances_Å": {"M–X": 1.75, "M–Y": 4.91, "Y–H": 1.0, "X–H": 5.53}, "Bader_charges": {"M": 3.09, "X": -2.28, "Y": -1.33, "H": 0.66}, "Y's_neighbours_Å": "H 1.00, C 1.44, Si 1.88", "other_bonds_changed": {"made": {"Si–O(Y)": 1}}, "gap_at_Γ_eV": {"r²SCAN+rVV10": 3.31, "PBE0-D3(BJ)": 5.03}}, "top": {"distances_Å": {"M–X": 1.97, "M–Y": 1.73, "Y–H": 1.23, "X–H": 1.39}, "Bader_charges": {"M": 3.14, "X": -2.15, "Y": -1.36, "H": 0.56}, "gap_at_Γ_eV": {"r²SCAN+rVV10": 3.44, "PBE0-D3(BJ)": 5.17}}, "products": {"distances_Å": {"M–X": 1.97, "M–Y": 1.66, "Y–H": 3.38, "X–H": 1.03}, "Bader_charges": {"M": 3.16, "X": -2.02, "Y": -1.43, "H": 0.48}, "Y's_neighbours_Å": "C 1.39, Si 1.66", "gap_at_Γ_eV": {"r²SCAN+rVV10": 3.62, "PBE0-D3(BJ)": 5.37}}, "atoms_about_M_at_the_top_Å": "Si(M) 0.00 0.00 0.00; O 0.74 -1.03 -1.08; O(Y) -1.09 0.81 -1.07; N -0.75 0.95 1.37; N -0.72 -1.43 0.90; H(H) -0.22 1.67 -0.90; N(X) 1.13 1.42 -0.75; Si -1.67 -0.41 1.85; O 2.58 -0.17 1.06; Si -0.07 -1.82 -2.21; C -2.46 0.69 -1.38; Si 2.78 1.14 0.01; H -2.69 -0.37 -1.48; Si 1.30 1.80 -2.49; H -3.09 1.13 -0.61; O -1.08 -0.89 -3.13; N -0.26 1.77 -3.26; H -2.66 1.20 -2.33; O 2.37 0.84 -3.28; N 3.93 0.73 -1.06; N 3.17 2.47 1.10; O 1.13 4.03 0.11; N 1.66 3.50 -2.75", "rates": {"25 °C": {"log10_prefactor_per_s": 15.3, "log10_rate_once_there_per_s": -13.3, "log10_rate_at_1_bar_per_s": -23.3, "its_range_over_the_methods": [-32.0, -22.6], "free_energy_of_reaction_eV": -0.17}, "400 °C": {"log10_prefactor_per_s": 14.1, "log10_rate_once_there_per_s": 1.5, "log10_rate_at_1_bar_per_s": -8.7, "its_range_over_the_methods": [-12.6, -8.4], "free_energy_of_reaction_eV": 0.59}, "900 °C": {"log10_prefactor_per_s": 13.8, "log10_rate_once_there_per_s": 6.6, "log10_rate_at_1_bar_per_s": -3.5, "its_range_over_the_methods": [-5.7, -3.3], "free_energy_of_reaction_eV": 1.57}}}}, {"cell": 3, "atoms_M_and_X": [95, 40], "chosen_for": "a low top", "outcome": "The path has one saddle. The barrier counts from another minimum of the molecule's, which lies 0.11 eV under the path's start. M and X stay bonded in the products.", "over_the_free_gas_and_the_bare_film_eV": {"before the top": {"r²SCAN+rVV10": -0.16, "r²SCAN": 0.37, "rev-vdW-DF2": -0.03, "PBE0-D3(BJ)": -0.18}, "top": {"r²SCAN+rVV10": 0.9, "r²SCAN": 1.42, "rev-vdW-DF2": 0.96, "PBE0-D3(BJ)": 0.89}, "products": {"r²SCAN+rVV10": 0.19, "r²SCAN": 0.71, "rev-vdW-DF2": 0.28, "PBE0-D3(BJ)": 0.18}}, "barrier_eV": {"r²SCAN+rVV10": 1.05, "r²SCAN": 1.05, "rev-vdW-DF2": 0.99, "PBE0-D3(BJ)": 1.07}, "r²SCAN+rVV10": {"zero-point_energies_to_add_eV": {"before the top": 0.13, "top": 0.0, "products": 0.12}, "top's_imaginary_wavenumber_with_the_rest_of_the_film_held_per_cm": 1025, "bare_film": {"M's_neighbours_Å": "O 1.62, N 1.71, N 1.72, N 1.75", "X's_neighbours_Å": "Si 1.72, Si 1.77, Si 1.78", "angles_at_X_from_M_degrees": [87, 122], "distances_Å": {"M–X": 1.72}, "Bader_charges": {"M": 3.13, "X": -2.29}, "gap_at_Γ_eV": {"r²SCAN+rVV10": 3.21, "PBE0-D3(BJ)": 4.96}}, "before the top": {"distances_Å": {"M–X": 1.73, "M–Y": 2.04, "Y–H": 0.99, "X–H": 3.43}, "Bader_charges": {"M": 3.14, "X": -2.28, "Y": -1.27, "H": 0.66}, "Y's_neighbours_Å": "H 0.99, C 1.44, Si 2.04", "gap_at_Γ_eV": {"r²SCAN+rVV10": 3.3, "PBE0-D3(BJ)": 5.04}}, "top": {"distances_Å": {"M–X": 1.83, "M–Y": 1.89, "Y–H": 1.24, "X–H": 1.25}, "Bader_charges": {"M": 3.15, "X": -2.17, "Y": -1.31, "H": 0.54}, "gap_at_Γ_eV": {"r²SCAN+rVV10": 3.25, "PBE0-D3(BJ)": 4.98}}, "products": {"distances_Å": {"M–X": 1.86, "M–Y": 1.71, "Y–H": 2.21, "X–H": 1.03}, "Bader_charges": {"M": 3.16, "X": -1.97, "Y": -1.36, "H": 0.42}, "Y's_neighbours_Å": "C 1.41, Si 1.71", "gap_at_Γ_eV": {"r²SCAN+rVV10": 3.27, "PBE0-D3(BJ)": 5.0}}, "atoms_about_M_at_the_top_Å": "Si(M) 0.00 0.00 0.00; O -0.24 -1.55 0.52; N 1.41 -0.43 -1.04; N -0.65 1.08 -1.30; N(X) 0.84 1.40 0.82; O(Y) -1.31 0.71 1.17; H(H) -0.25 1.30 1.43; Si 0.17 2.42 -0.53; O 0.83 -0.81 2.56; Si 0.72 -2.15 1.68; Si 2.11 -1.96 -0.76; C -1.86 0.17 2.34; H -1.56 -0.86 2.46; O -2.69 -1.60 -0.05; Si 2.45 1.38 1.60; H -1.50 0.74 3.20; O 3.53 0.46 0.79; N 1.53 3.03 -1.41; N -1.03 3.53 0.06; H -2.96 0.26 2.32; N 2.78 3.10 1.30; Si -1.31 3.90 1.76; N -2.63 2.94 2.40", "rates": {"25 °C": {"log10_prefactor_per_s": 15.1, "log10_rate_once_there_per_s": -2.7, "log10_rate_at_1_bar_per_s": -12.1, "its_range_over_the_methods": [-20.9, -11.9], "free_energy_of_reaction_eV": 0.89}, "400 °C": {"log10_prefactor_per_s": 14.0, "log10_rate_once_there_per_s": 6.2, "log10_rate_at_1_bar_per_s": -3.6, "its_range_over_the_methods": [-7.6, -3.6], "free_energy_of_reaction_eV": 1.66}, "900 °C": {"log10_prefactor_per_s": 13.7, "log10_rate_once_there_per_s": 9.2, "log10_rate_at_1_bar_per_s": -0.6, "its_range_over_the_methods": [-2.8, -0.5], "free_energy_of_reaction_eV": 2.64}}}}, {"cell": 3, "atoms_M_and_X": [109, 37], "chosen_for": "being typical", "outcome": "The path has one saddle. The barrier counts from another minimum of the molecule's, which lies 0.55 eV under the path's start. The products' lowest form is 0.99 eV under the path's own end. M and X stay bonded in the products.", "over_the_free_gas_and_the_bare_film_eV": {"before the top": {"r²SCAN+rVV10": 2.07, "r²SCAN": 2.62, "rev-vdW-DF2": 2.15, "PBE0-D3(BJ)": 1.97}, "top": {"r²SCAN+rVV10": 3.31, "r²SCAN": 3.83, "rev-vdW-DF2": 3.36, "PBE0-D3(BJ)": 3.12}, "products": {"r²SCAN+rVV10": 1.94, "r²SCAN": 2.46, "rev-vdW-DF2": 2.04, "PBE0-D3(BJ)": 1.75}}, "barrier_eV": {"r²SCAN+rVV10": 1.24, "r²SCAN": 1.22, "rev-vdW-DF2": 1.21, "PBE0-D3(BJ)": 1.15}, "r²SCAN+rVV10": {"zero-point_energies_to_add_eV": {"before the top": 0.2, "top": 0.07, "products": 0.2}, "top's_imaginary_wavenumber_with_the_rest_of_the_film_held_per_cm": 784, "bare_film": {"M's_neighbours_Å": "N 1.72, N 1.75, N 1.75, N 1.76", "X's_neighbours_Å": "Si 1.72, Si 1.72, Si 1.76", "angles_at_X_from_M_degrees": [118, 128], "distances_Å": {"M–X": 1.72}, "Bader_charges": {"M": 3.1, "X": -2.32}, "gap_at_Γ_eV": {"r²SCAN+rVV10": 3.21, "PBE0-D3(BJ)": 4.96}}, "before the top": {"distances_Å": {"M–X": 1.75, "M–Y": 2.98, "Y–H": 0.99, "X–H": 4.66}, "Bader_charges": {"M": 3.09, "X": -2.32, "Y": -1.29, "H": 0.64}, "Y's_neighbours_Å": "H 0.99, C 1.44", "other_bonds_changed": {"made": {"Si–O(Y)": 1}}, "gap_at_Γ_eV": {"r²SCAN+rVV10": 3.29, "PBE0-D3(BJ)": 5.05}}, "top": {"distances_Å": {"M–X": 1.85, "M–Y": 2.03, "Y–H": 1.15, "X–H": 1.36}, "Bader_charges": {"M": 3.1, "X": -2.22, "Y": -1.38, "H": 0.58}, "other_bonds_changed": {"made": {"Si–O(Y)": 1}}, "gap_at_Γ_eV": {"r²SCAN+rVV10": 3.26, "PBE0-D3(BJ)": 5.02}}, "products": {"distances_Å": {"M–X": 1.94, "M–Y": 1.79, "Y–H": 3.45, "X–H": 1.03}, "Bader_charges": {"M": 3.11, "X": -2.04, "Y": -1.46, "H": 0.48}, "Y's_neighbours_Å": "C 1.40, Si 1.79, Si 1.82", "other_bonds_changed": {"made": {"Si–O(Y)": 1}}, "gap_at_Γ_eV": {"r²SCAN+rVV10": 3.25, "PBE0-D3(BJ)": 5.02}}, "atoms_about_M_at_the_top_Å": "Si(M) 0.00 0.00 0.00; N -0.17 -0.86 1.50; N -0.66 -1.01 -1.27; N -0.94 1.47 -0.37; N(X) 1.75 0.24 -0.56; H(H) 1.71 0.85 0.65; O(Y) 0.92 1.07 1.46; Si -2.04 -0.30 -2.02; H 0.25 2.87 0.81; Si 0.70 -0.05 2.94; C 0.65 2.42 1.70; Si 2.20 1.71 -1.48; Si 3.18 -0.66 -0.08; N 0.84 2.10 -2.41; H -0.07 2.44 2.51; N 3.31 -0.54 1.62; H 1.57 2.91 1.96; O -0.49 0.52 3.90; N 2.79 2.85 -0.31; O 1.89 0.96 3.58; O 4.31 0.51 -0.36; N 3.41 1.46 -2.72", "rates": {"25 °C": {"log10_prefactor_per_s": 14.9, "log10_rate_once_there_per_s": -5.9, "log10_rate_at_1_bar_per_s": -54.4, "its_range_over_the_methods": [-63.2, -51.2], "free_energy_of_reaction_eV": 2.73}, "400 °C": {"log10_prefactor_per_s": 13.9, "log10_rate_once_there_per_s": 4.6, "log10_rate_at_1_bar_per_s": -22.9, "its_range_over_the_methods": [-26.8, -21.4], "free_energy_of_reaction_eV": 3.54}, "900 °C": {"log10_prefactor_per_s": 13.6, "log10_rate_once_there_per_s": 8.3, "log10_rate_at_1_bar_per_s": -12.0, "its_range_over_the_methods": [-14.2, -11.2], "free_energy_of_reaction_eV": 4.59}}}}], "run_times": ["r²SCAN+rVV10 relaxation of the film alone, in VASP, 3 runs (110 atoms): 224 to 251 s each on 16 vCPUs (AMD EPYC, Intel Xeon).", "a search for the reaction's paths with the learned potential PET-MAD and D3(BJ), 3 runs (116 atoms): 2,861 to 5,151 s each on 8 vCPUs (AMD EPYC, Intel Xeon).", "r²SCAN+rVV10 search for the saddle and its two sides, in VASP, with the learned potential PET-MAD choosing the steps, 6 runs (116 atoms): 937 to 1,337 s each on 16 vCPUs (AMD EPYC, Intel Xeon).", "r²SCAN+rVV10 relaxation of the products, in VASP, with the learned potential PET-MAD choosing the steps, 6 runs (116 atoms): 142 to 285 s each on 16 vCPUs (AMD EPYC).", "r²SCAN+rVV10 relaxation of the film once the gas is taken out, in VASP, with the learned potential PET-MAD choosing the steps, 7 runs (110 atoms): 113 to 474 s each on 16 vCPUs (AMD EPYC, Intel Xeon).", "a search for the molecule's other poses with the learned potential PET-MAD and D3(BJ), 6 runs (116 atoms): 89 to 136 s each on 4 vCPUs (AMD EPYC, Intel Xeon).", "single points in r²SCAN+rVV10, then rev-vdW-DF2, then r²SCAN, then PBE0-D3(BJ), in VASP, 21 runs (6 to 116 atoms): 226 to 1,782 s each on 16 vCPUs (AMD EPYC, Intel Xeon).", "r²SCAN+rVV10 vibrations of the reacting atoms, by finite differences, in VASP, 24 runs (110 to 116 atoms): 478 to 2,059 s each on 16 vCPUs (AMD EPYC, Intel Xeon).", "r²SCAN+rVV10 single points with no spin, opposed spins and as a triplet, in VASP, 12 runs (116 atoms): 360 to 1,335 s each on 16 vCPUs (AMD EPYC, Intel Xeon).", "r²SCAN+rVV10 relaxation of the intact molecule, in VASP, with the learned potential PET-MAD choosing the steps (116 atoms): 128 s on 16 vCPUs (Intel Xeon).", "r²SCAN+rVV10 relaxation and vibrations of the free gas, in VASP (6 atoms): 964 s on 16 vCPUs (AMD EPYC)."]}